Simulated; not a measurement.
{"formula": "BaPdSnSb", "space_group": "Cmcm", "property": "orbital make-up of the electronic states", "method": {"name": "r²SCAN+rVV10, with Löwdin's projections of the states", "program": "our DFT code", "known_error": "In our tests on 61 crystals, our DFT code and VASP agreed within 0.05 eV on a centre and 1 point on a share nine times in ten, but another choice of orbitals often changes a share by 10 to 60% of itself, and typically moves a centre by 0.1 eV, or by 0.3 for an early metal's d and 0.7 for a metal's p."}, "notes": ["Our DFT code projects the states on free atoms' orbitals, made orthogonal by Löwdin's method, and our own script averages over energy, so counts and shares are approximate.", "A shell's centre is the mean energy of the middle 80% of its filled states, over all its element's atoms, and its marks are the means around their 10% and 90% points. Its count includes its share of the bonds, so a formally empty shell has one too.", "Energies are from the Fermi level, and states are counted down to −12 eV, or −17 for Ba 5p, Sn 5s, Sn 5p, Sb 5s and Sb 5p. A shell may have gaps between its marks, so its centre is a mean and needn't be a level. Weight in a distant band can pull a mark far out, and the centre too.", "Densities of states are of both spins, and are converged to about 5%, except beside narrow peaks and in dips. Those at the Fermi level are averaged over about 0.1 eV, so beside a steep edge they take in its tail.", "The rest of the states lies in shells that aren't named, such as most elements' outer s, or in no orbital, as between the atoms. Most metals' empty p shells aren't projected on, so their neighbours' counts and shares take in part of that weight.", "The empty d shell of Ba is projected on for the shares, and not for the counts.", "The d shell of Ba is wide enough to take in part of the neighbours' states, so its weight at the Fermi level can be too high.", "These states are calculated without spin–orbit coupling, which would split Ba 5p, Sb 5p and Sn 5p."], "values": {"filled_shells": {"Ba 5p": {"electrons_per_atom": 6.0, "centre_eV": -13.66, "lower_mark_eV": -13.8, "upper_mark_eV": -13.0}, "Pd 4d": {"electrons_per_atom": 9.4, "centre_eV": -3.35, "lower_mark_eV": -4.5, "upper_mark_eV": -2.0}, "Sn 5s": {"electrons_per_atom": 1.5, "centre_eV": -7.31, "lower_mark_eV": -9.1, "upper_mark_eV": -2.1}, "Sn 5p": {"electrons_per_atom": 2.9, "centre_eV": -2.62, "lower_mark_eV": -6.2, "upper_mark_eV": -0.5}, "Sb 5s": {"electrons_per_atom": 1.7, "centre_eV": -9.43, "lower_mark_eV": -11.2, "upper_mark_eV": -4.7}, "Sb 5p": {"electrons_per_atom": 3.9, "centre_eV": -2.79, "lower_mark_eV": -6.1, "upper_mark_eV": -0.8}}, "states_at_the_fermi_level_per_eV_per_atom": 0.41, "mean_states_per_eV_per_atom_in_ranges_from_the_fermi_level": {"−1.5 to 0 eV": 0.52, "−0.3 to 0 eV": 0.43, "0 to 0.3 eV": 0.46, "0 to 1.5 eV": 0.4}, "shares_at_the_fermi_level_percent": {"Sn 5p": 28, "Sb 5p": 23, "Ba 5d": 21, "Pd 4d": 14, "Sn 5s": 6, "Sb 5s": 1, "the rest": 7}, "states_at_the_fermi_level_per_eV_per_atom_of_its_element": {"Ba 5d": 0.35, "Pd 4d": 0.24, "Sn 5s": 0.094, "Sn 5p": 0.46, "Sb 5s": 0.022, "Sb 5p": 0.38}}, "structure": {"cell": {"a": 4.819, "b": 19.092, "c": 4.816}, "sites": [["Ba", "4c", 0, 0.1048, 0.25], ["Pd", "4c", 0, 0.3166, 0.25], ["Sn", "4c", 0, 0.749, 0.25], ["Sb", "4c", 0, 0.4549, 0.25]], "relaxed_in": "r²SCAN+rVV10", "starting_structure": "a calculated one from the Open Quantum Materials Database"}, "ground_state": {"method": "r²SCAN+rVV10", "program": "our DFT code", "energy_above_hull_meV_per_atom": 12, "magnetic_order": "none"}, "notes_on_the_results": {"notes": ["Within 1.5 eV of the Fermi level the density of states, per eV and atom and averaged over about 0.1 eV, is highest (0.74) at −0.90 eV. Within 1.5 eV of the Fermi level it is lowest (0.31) at +0.45 eV."]}, "run_times": {"this_property": ["Our DFT code, r²SCAN+rVV10 single point with density of states, 2 runs (8 atoms, 8×8×8 k-mesh, 14×14×14 k-mesh for the density of states): 61 s each on 16 vCPUs (AMD EPYC).", "Of these, the runs added for the analysis of the shells (methods run: r²SCAN+rVV10) used 16 vCPU-minutes.", "Of these, the runs added for the analysis of the Fermi level (methods run: r²SCAN+rVV10) used 16 vCPU-minutes.", "A calculation may also rest on runs that weren't added for it."]}}